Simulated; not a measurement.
{"formula": "Cu2AuF8", "space_group": "C2/m", "property": "band gap and magnetic moments under pressure", "method": {"name": "r²SCAN+rVV10, from cells of slightly less and more volume with the shape and atoms relaxed, at 0 K", "program": "dft", "known_error": "In our tests of r²SCAN on nine mostly stiff crystals without moments, the gap's dE/d ln V was on average 1.0 eV from the measured one and its dE/dP 7 meV per GPa, though a soft crystal's error per GPa can be many times that, and those tests say nothing of a magnet's slopes."}, "notes": ["Its molecules, chains or layers are only weakly bound to one another, so the modulus, and any slope per GPa, is rough.", "The slopes leave out spin–orbit coupling, which can change them.", "The remaining notes are on the crystal's structure and ground state.", "Without a U, the gap in r²SCAN+rVV10 of a compound with moments on an open d shell can be several times too narrow.", "r²SCAN+rVV10 can choose the wrong magnetic order, or give one to a crystal that really has none."], "caution": "Some of these results are doubtful; see the notes after them.", "structure": {"cell": {"a": 8.862, "b": 4.983, "c": 8.779, "beta": 132.25}, "sites": [["Cu", "4i", 0.0821, 0, 0.4029], ["Au", "2a", 0, 0, 0], ["F", "4i", 0.1634, 0, 0.6695], ["F", "4i", 0.3281, 0, 0.4883], ["F", "8j", -0.0232, 0.2439, 0.1531]], "relaxed_in": "r²SCAN+rVV10", "starting_structure": "a calculated one from the Alexandria database"}, "values": {"gap_slope_with_pressure_meV_per_GPa": null, "gap_slope_with_log_volume_eV": null, "least_direct_gap_slope_with_log_volume_eV": null, "log_moment_slope_with_log_volume": -0.08, "hydrostatic_bulk_modulus_GPa": 22.2}, "ground_state": {"method": "r²SCAN+rVV10", "program": "dft", "energy_above_hull_meV_per_atom": 157, "band_gap_eV": 0.06, "band_gap_with_spin_orbit_eV": 0.05, "magnetic_order": "ferromagnetic", "kind_of_order_is_decided_in_this_method": false}, "notes_on_the_results": {"notes": ["With 1% less and more volume (steps of 0.01 in ln V), and the shape and atoms relaxed, in the same magnetic order, the pressure changes by +0.23 and −0.21 GPa, which is a bulk modulus of 22.2 GPa. Each 1% of volume changes a by 0.20%, b by 0.29% and c by 0.05%, and the angles too.", "The r²SCAN+rVV10 gap falls under 0.05 eV, which counts as none, when squeezed, so no slope is given. From the squeezed cell to the stretched one, the conduction bands begin 0.048, 0.059 and 0.070 eV above the top of the valence bands.", "The integral of the spin density's size, which is 0.11 μB per atom, changes by +0.08% when squeezed and by −0.08% when stretched, so d ln m/d ln V is −0.08. The net moment doesn't change.", "Its elastic constants didn't settle whether the structure is mechanically stable, and these results are for it with its symmetry kept.", "The remaining notes are on the crystal's structure and ground state.", "The crystal's relaxation moved far from the starting structure.", "The magnetic order is undecided, since the lowest states are too close to rank with confidence."]}, "run_times": {"this_property": ["r²SCAN+rVV10 relaxation in a fixed cell, 7 runs (11 atoms, 600 k-points, spin-polarised): from 32 s (1 step) to 1.8 min (4 steps) on 16 vCPUs (Intel Xeon), summing to 7.2 min.", "r²SCAN+rVV10 single point with band energies, 3 runs (11 atoms, 600 k-points, bands at 451 k-points, spin-polarised): 39 to 80 s each on 16 vCPUs (Intel Xeon), summing to 2.9 min.", "Together these used 2.7 vCPU-hours."]}}